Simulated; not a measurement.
{"material": "amorphous Si oxynitride with 64% N", "nominal_atomic_percent": {"N": 38.55, "O": 21.69, "Si": 39.76}, "how_its_cells_were_made": "The learned potential PET-MAD-S 1.6 cooled 6 melts of about 98 atoms (starting temperature 3800 to 4400 K) at 83 to 98 K/ps, with its pressure corrected to DFT's, to 45% of their starting temperature, and then to 300 K in a few ps. VASP, in r²SCAN+rVV10 without spin, then relaxed each glass's atoms and volume at 0 K. Springs kept the hot anions from pairing. So fast a quench leaves more disorder than a real glass has, and the composition may really crystallise or unmix.", "cell": "Number 3 of 6. One cell's values scatter about the glass's.", "atoms_in_the_cell": {"N": 38, "O": 21, "Si": 39}, "structure": {"method": "A learned potential's quench, last relaxed in r²SCAN+rVV10 by our DFT code.", "cubic_cell_side_angstrom": 10.296, "positions_angstrom": {"N": [[0.66, 0.67, 3.56], [10.03, 9.92, 6.6], [1.07, 3.33, 3.22], [9.82, 7.08, 2.91], [0.42, 7.13, 7.7], [5.26, 6.64, 3.81], [3.34, 1.27, 9.3], [7.06, 8.26, 2.04], [7.9, 1.35, 8.19], [0.47, 2.01, 8.14], [0.48, 7.42, 0.12], [9.34, 10.0, 9.33], [4.29, 4.03, 9.78], [5.3, 6.71, 9.01], [7.83, 1.71, 3.48], [0.89, 5.52, 5.07], [4.7, 6.24, 1.41], [1.55, 0.1, 0.66], [2.75, 6.84, 3.82], [3.77, 6.27, 6.34], [7.23, 2.91, 5.93], [8.96, 4.56, 4.17], [1.05, 2.6, 5.54], [9.13, 4.85, 6.75], [8.76, 9.55, 3.9], [2.84, 6.42, 9.15], [9.79, 4.85, 1.52], [7.81, 6.99, 7.86], [6.62, 9.22, 8.8], [7.01, 0.58, 0.75], [1.76, 8.15, 5.68], [7.43, 3.47, 1.37], [1.37, 2.93, 0.38], [3.33, 1.65, 4.04], [9.87, 9.3, 1.63], [6.97, 4.13, 8.55], [3.96, 8.81, 8.24], [9.12, 7.39, 5.54]], "O": [[2.28, 9.12, 2.82], [3.62, 4.36, 3.14], [5.3, 2.22, 7.84], [3.55, 2.11, 1.56], [7.57, 9.45, 6.32], [6.54, 5.4, 5.73], [5.25, 0.05, 2.79], [0.62, 4.87, 9.05], [1.77, 5.52, 1.57], [2.58, 0.71, 6.84], [3.93, 9.31, 4.79], [2.84, 3.23, 7.55], [9.11, 3.22, 9.75], [5.74, 7.78, 6.42], [9.34, 1.5, 1.71], [5.69, 0.88, 5.19], [5.6, 2.85, 3.49], [4.94, 9.03, 0.6], [7.63, 5.72, 10.22], [1.51, 9.38, 8.46], [7.38, 5.77, 2.6]], "Si": [[8.37, 4.54, 2.41], [4.05, 2.81, 2.96], [6.59, 2.08, 4.58], [0.36, 3.28, 9.33], [7.66, 0.15, 9.45], [0.25, 9.25, 0.02], [8.77, 8.44, 2.59], [8.92, 9.12, 5.51], [1.76, 2.15, 7.01], [1.13, 6.43, 9.1], [5.36, 6.5, 5.49], [3.89, 5.96, 2.93], [6.09, 9.66, 1.6], [2.46, 1.56, 0.44], [0.39, 3.95, 4.71], [3.85, 7.05, 7.91], [9.56, 0.75, 7.95], [6.96, 8.38, 7.33], [7.74, 1.85, 1.72], [2.27, 6.46, 5.41], [4.16, 5.63, 10.1], [4.02, 2.83, 8.68], [2.66, 8.48, 4.24], [6.86, 2.64, 7.62], [9.78, 6.3, 4.42], [9.27, 0.78, 3.24], [4.5, 0.38, 4.21], [9.24, 6.47, 7.06], [6.89, 5.87, 8.75], [6.15, 6.77, 2.35], [5.21, 8.56, 9.39], [2.96, 10.23, 8.26], [1.0, 4.0, 1.67], [0.31, 6.4, 1.51], [7.91, 4.46, 5.72], [1.65, 1.93, 4.07], [1.06, 9.97, 2.23], [0.87, 8.68, 7.05], [7.8, 4.07, 10.08]]}}, "density": {"method": "The volume that VASP's r²SCAN+rVV10 gave after the learned potential's quench.", "known_error": "It was 4% from the measured density (root mean square) in 45 oxide glasses and dense films.", "g_per_cm3": 2.99}, "thermal_conductivity": {"method": "Calculated by the harmonic theory of Allen and Feldman, in r²SCAN+rVV10 without spin, by our plane-wave PAW DFT code. That relaxed the cell's atoms again at its volume, to 0.003 eV/Å, and found its force constants by perturbation theory, at 500 eV and Γ. They were interpolated to 4×4×4 wavevectors, with the long-ranged forces of the Born charges. A mode's diffusivity sums its couplings to the others by the heat flux, and we gave that sum's delta function a Gaussian's standard deviation of 1.8 meV, which is four spacings of the lower half of the modes. The modes have Bose–Einstein statistics, and the structure is frozen at every temperature. Anharmonicity, the long free paths of sound waves, any electrons' heat and a film's interfaces are left out.", "known_error": "It usually reads low, and it failed its check on films. For about 55 bulk oxide glasses at room temperature, it gave a median 0.8 of the measured value, and 0.65 to 1.1 for eight in ten. About a quarter of those were measured as diffusivities, which we multiplied by our own heat capacities. For 19 oxide and nitride films the median was 0.8 too, but that range was 0.5 to 1.6, and it predicted the changes between one laboratory's films no better than assuming none. In–Zn and In–Ga–Zn oxides read 0.45 to 0.75, and no oxide of Hf or Zr could be checked. Other temperatures are nearly unchecked, and the cold values can be much lower still, as Si₃N₄'s was at 100 K.", "cautions": ["Some of these results are doubtful; see the notes after them."], "at_300_k_w_per_m_k": 1.33, "along_x_y_and_z_at_300_k_w_per_m_k": [1.29, 1.36, 1.33], "by_temperature_w_per_m_k": {"100 K": 0.497, "150 K": 0.793, "200 K": 1.02, "250 K": 1.2, "300 K": 1.33, "400 K": 1.51, "500 K": 1.62, "600 K": 1.7}, "notes_on_the_results": {"cautions": ["In this cell, halving or doubling the Gaussian changes the value at 100 K by 18%."]}}, "dielectric_response": {"method": "Perturbation theory in r²SCAN+rVV10 by our DFT code, on a shifted 2×2×2 mesh, with the ions' part from the harmonic modes at Γ. One soft mode can dominate that part in a cell.", "known_error": "These weren't themselves checked against measurements. In 356 oxide cells both constants were a median 2% above those of a method in VASP, whose static constant erred by about 25% against measured oxides. That one was 1.6 to 1.8 times too high for five of nine films with much La or Zr, and only 0.4 to 0.6 of the four highest measured constants, those of Nb₂O₅, SrTa₂O₆, LaLuO₃ and a bismuth borate.", "electronic_dielectric_constant": 3.56, "static_dielectric_constant": 7.4, "mean_born_charges_e": {"N": -2.32, "O": -1.94, "Si": 3.3}}, "run_times": ["r²SCAN+rVV10 relaxation, perturbation theory with a field and Allen–Feldman sums in our DFT code (98 atoms): 320 s on 16 vCPUs (AMD EPYC)."]}